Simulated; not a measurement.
{"formula": "Nd2CuGe2O8", "space_group": "Cm", "property": "magnetic ordering temperature, exchange couplings and magnons", "method": {"name": "r²SCAN+U (U = 3 eV on Cu) fit to collinear orders' energies, with a classical Monte Carlo", "program": "Our DFT code and UppASD 6.0.2", "known_error": "Our tests had too few crystals with such spins to give its error."}, "notes": ["These values belong to the calculated collinear order, which may well not be the real one, and another order would have others.", "The couplings are from the energies of collinear orders, with the relaxed crystal held. 16 runs were made, in cells of up to 52 atoms. The k-meshes have 16 to 45 points.", "Without a U, this fit gave KCuF₃ five times its measured temperature, so with spins on Cu its temperatures may be far too high.", "The model leaves out anisotropy, which can hold a collinear order against a small gain.", "The Curie–Weiss temperature is much rougher than an ordering temperature, and can have the wrong sign where couplings compete.", "A coupling's neighbours are the number of such pairs that an atom of its first site has, on average.", "With the same couplings, quantum spins S would have mean-field and Curie–Weiss temperatures (S + 1)/S times as large as these classical ones.", "With a U the couplings and magnons may still be too strong. Classical spins order too low, which can hide that in the temperature.", "The remaining notes are on the crystal's structure and ground state.", "Nd is calculated as trivalent, with its 4f electrons held in the core, so their moment and levels are left out. Its PAW file is pslibrary's, regenerated with an added f projector that was set by agreement with VASP.", "In our tests on ten oxides and oxychlorides of divalent Cu, the gap in r²SCAN with a U missed measured ones by 0.4 eV on average, and was from 1.0 too narrow to 0.4 too wide.", "r²SCAN+U can choose the wrong magnetic order, or give one to a crystal that really has none."], "caution": "Some of these results are doubtful; see the notes after them.", "values": {"neel_temperature_without_4f_moments_K": null, "mean_field_temperature_without_4f_moments_K": null, "curie_weiss_temperature_without_4f_moments_K": -9.8, "model_keeps_the_order": false, "magnon_bandwidth_meV": null, "mean_spins_with_what_they_induce_μB": {"Cu": 1.0}, "chief_couplings": [{"pair": "Cu–Cu", "distance_Å": 5.08, "neighbours": 2, "spins": "opposed", "J_meV": -0.05}, {"pair": "Cu–Cu", "distance_Å": 5.15, "neighbours": 2, "spins": "opposed", "J_meV": 0.03}, {"pair": "Cu–Cu", "distance_Å": 5.17, "neighbours": 2, "spins": "parallel", "J_meV": -0.04}, {"pair": "Cu–Cu", "distance_Å": 6.36, "neighbours": 1, "spins": "opposed", "J_meV": -2.37}, {"pair": "Cu–Cu", "distance_Å": 8.2, "neighbours": 2, "spins": "opposed", "J_meV": -0.02}]}, "structure": {"cell": {"a": 9.809, "b": 15.372, "c": 5.167, "beta": 120.83}, "sites": [["Nd", "4b", 0, 0.1201, 0], ["Nd", "4b", 0.0018, 0.3791, 0.484], ["Cu", "4b", 0.2086, 0.293, 0.1833], ["Ge", "2a", 0.2449, 0, 0.7819], ["Ge", "2a", 0.739, 0, 0.186], ["Ge", "4b", 0.2589, 0.2105, 0.733], ["O", "2a", 0.0767, 0, 0.8188], ["O", "2a", 0.4094, 0, 0.1481], ["O", "2a", 0.58, 0, 0.8085], ["O", "2a", 0.91, 0, 0.1547], ["O", "4b", 0.0961, 0.2408, 0.3718], ["O", "4b", 0.2325, 0.4065, 0.3815], ["O", "4b", 0.2437, 0.0924, 0.5706], ["O", "4b", 0.2476, 0.1726, 0.0494], ["O", "4b", 0.2536, 0.3254, 0.8842], ["O", "4b", 0.4388, 0.2318, 0.7461]], "relaxed_in": "r²SCAN+U (U = 3 eV on Cu)", "starting_structure": "a calculated one from the Materials Project"}, "measured": ["The measured Néel temperature is 1.9 K, by magnetic susceptibility, on a polycrystal (Cho et al., arXiv:1712.00183, 2017). The calculation holds the 4f electrons of Nd in the core, and so leaves out their moments."], "ground_state": {"method": "r²SCAN+U", "program": "our DFT code", "energy_above_hull_meV_per_atom": 0, "magnetic_order_without_4f_moments": "antiferromagnetic"}, "notes_on_the_results": {"notes": ["They are fitted to E = −Σ J e·e over pairs of unit vectors, so a positive J favours parallel spins. There are 7 couplings, out to 9.0 Å, which take in those of longer bonds. Of the couplings, 2 are too small to tell from none, and taken as none. The fit has no separate term for one bond within that reach. The fit misses the energies by 0.01 meV per spin, where those energies span 2.6 meV per spin. The 4f spins of Nd are left out, since those electrons are held in the core. So these results are for the other spins alone. In the real crystal the 4f spins couple to those, which can change the order, its temperature and its magnons, most where the other spins' own couplings are weak. One of the orders lies 0.09 meV per spin below the calculated order.", "All of one atom's couplings add up to: Cu +2.38 meV. In such a sum each counts as positive where it favours this order. In the model, parallel spins lie 2.5 meV per spin above this order, with the structure held.", "Cooled in UppASD, the model ends in another collinear order, 0.09 meV per spin below this order. That gain is 7.2% of the cooled state's energy. In that state the Cu–Cu pairs at 5.15 Å that are opposed in this order have a mean cosine of +1.00, and the Cu–Cu pairs at 5.17 Å that are parallel in this order have a mean cosine of −1.00.", "In a classical Monte Carlo (UppASD) the cooled state orders at 1.1 K, against 9.9 K in mean field. Since that state isn't the collinear order that was calculated, neither of its temperatures is given as a value."]}, "run_times": {"this_property": ["Our DFT code, r²SCAN+U single point, 16 runs (spin-polarised): from 24 s (26 atoms, 45 k-points) to 70 s (52 atoms, 18 k-points) on 16 vCPUs (AMD EPYC), summing to 11 min.", "UppASD, classical Heisenberg Monte Carlo temperature scan with the model's ground state (2 spins and 9 couplings per cell, supercells of some thousands of spins): 32 s on 16 vCPUs (AMD EPYC).", "Together these used 3.2 vCPU-hours."]}}